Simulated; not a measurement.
{"formula": "Ga2O3", "space_group": "R-3c", "property": "point defect", "of": {"defect": "interstitial O"}, "method": {"name": "DD-RSH-CAM supercell at one k-point, with the atoms relaxed from where r²SCAN left them after a search in PBEsol, and corrected for its size", "program": "VASP 6.6.1, with our DFT code for the band gap and the permittivities, and pydefect 0.10.1 for the correction", "known_error": "This sort of defect wasn't checked systematically, but donors' levels deeper than 0.1 eV were 0.4 eV from measured ones on average, and anion vacancies' 0.2 eV; those tests had no relaxation in the hybrid."}, "notes": ["Charges from +2 to −2 were calculated, in a supercell of 80 atoms whose images lie 10.0 Å apart. There, at one mean-value k-point, away from Γ, VASP relaxed 21 defect structures with PBEsol, and then, with r²SCAN, the best at each charge that the defect held. A relaxation stops, often at its first step in the second functional, once it is predicted to gain under 4 meV more in the first or 8 meV in the second, and that gain is counted. One that runs out of steps may have up to 50 meV left. The size correction (after Kumagai and Oba) uses a static permittivity of 12.3 to 18.0 by axis.", "Each charge's spin was chosen in PBEsol, at a k-point that splits degenerate levels, so a higher one may be the true one. Only the nearest neighbours are listed, so longer bonds may be left out.", "In our tests on nine oxides of Zn, Cd or main-group metals, DD-RSH-CAM's gap was always wider than the measured one, by 0.7 eV on average. So this gap may be too wide, and levels may lie nearer one edge or both than is given.", "The remaining notes are on the crystal's structure and ground state.", "The measured crystal that matches it was made under high pressure, and may be only metastable at normal pressure.", "A real form can lie above another if it is made at high pressure or temperature. DFT can also misrank two forms, as r²SCAN puts rutile above anatase, and hcp Co above bcc.", "The gap in r²SCAN is typically 20 to 30% too narrow, by our tests."], "caution": "Some of these results are doubtful; see the notes after them.", "structure": {"cell": {"a": 4.985, "c": 13.441}, "sites": [["Ga", "12c", 0, 0, 0.1446], ["O", "18e", 0.3036, 0, 0.25]], "relaxed_in": "r²SCAN", "starting_structure": "a measured one from the Crystallography Open Database"}, "values": {"host_band_gap_eV": 5.88, "stable_charges": [2, 1, 0, -2], "transition_levels": [{"charges": "+2/+1", "above_valence_band_eV": 1.44, "below_conduction_band_eV": 4.44}, {"charges": "+1/0", "above_valence_band_eV": 2.29, "below_conduction_band_eV": 3.59}, {"charges": "0/-2", "above_valence_band_eV": 4.55, "below_conduction_band_eV": 1.33}], "capture_of_a_carrier": {"charge_before": 1, "captures": "electron", "zero_phonon_line_eV": 3.59, "relaxation_energy_eV": 1.77, "mean_phonon_energy_meV": 104, "huang_rhys_factor": 17.0, "classical_barrier_to_nonradiative_capture_eV": 0.47, "emission_peak_if_radiative_eV": 1.83, "emission_width_at_300_K_eV": 1.03}}, "ground_state": {"method": "r²SCAN", "program": "our DFT code", "energy_above_hull_meV_per_atom": 18, "magnetic_order": "none"}, "notes_on_the_results": {"notes": ["VASP then relaxed the perfect cell and six of the defect's structures in DD-RSH-CAM, on the same lattice. The perfect cell's atoms hardly moved. The valence-band top is the perfect cell's highest level, moved by r²SCAN's step from its k-point to the true top, and the gap of 5.9 eV is DD-RSH-CAM's by our DFT code. DD-RSH-CAM's share of exact exchange falls from 100% at short range to 25% at long range, which is the inverse of the crystal's electronic permittivity, and is half way between at 0.3 Å.", "With r²SCAN, VASP also ran the states that are stable or nearly so in a larger supercell, of 190 atoms whose images lie 13.3 Å apart, but not every run there finished and came to rest. So they all keep the first cell's energies.", "As the Fermi level rises through the gap, the defect's charge goes from +2 to +1, then 0, then −2. (+2/+1) lies 1.44 eV above the valence-band top and 4.44 eV below the conduction-band bottom. (+1/0) lies 2.29 eV above the valence-band top and 3.59 eV below the conduction-band bottom. (0/−2) lies 4.55 eV above the valence-band top and 1.33 eV below the conduction-band bottom. It takes more than one electron at once (negative U), and there the charge −1 lies 0.50 eV higher.", "Counting from the valence-band top, the study from r²SCAN's energies, in HSE06's gap of 4.6 eV, has (+2/+1) at 0.75 eV; (+1/0) at 1.37 eV; (0/−2) at 3.47 eV. That puts (+2/+1) 3.87 eV, (+1/0) 3.25 eV and (0/−2) 1.15 eV below HSE06's conduction-band bottom.", "At a charge of −2, it has 4 Ga at 1.93 to 2.07 Å and 2 O at 2.23 to 2.28 Å, and one O atom has moved 1.2 Å away from it. At a charge of 0, it has 1 O at 1.42 Å, and one O atom has moved 0.7 Å away from it. At a charge of +1, with one unpaired electron and 88% of the atoms' spin on two O, it has 1 O at 1.29 Å. At a charge of +2, with two unpaired electrons and 72% of the atoms' spin on two O, it has 1 O at 1.30 Å.", "The defect's own relaxation in DD-RSH-CAM gained 0.57 eV at +2, 0.15 eV at +1, 0.10 eV at 0, 0.12 eV at −1 and 0.09 eV at −2.", "At a charge of +1 the defect can capture an electron from the conduction-band bottom, which frees 3.59 eV. The atoms then move, by 3.0 amu^½ Å in mass-weighted distance, and give 1.77 eV to phonons, so the emission peaks at 1.83 eV. Of that relaxation, 0.41 eV is the correction for the cell's size, mostly for the ions' polarisation beyond it. The motion and its forces are only those within the cell. By the forces that set off that motion, the phonons' mean energy is 104 meV, and so the Huang–Rhys factor is 17. That makes the band 1.01 eV wide at half its height in the cold, and 1.03 eV at 300 K. The two states' parabolas cross 0.47 eV up, which is the classical barrier to capture without light. Any error in DD-RSH-CAM's gap passes into these energies. Stiff modes rule the phonons' mean energy, so the Huang–Rhys factor is a lower bound. This hybrid's light wasn't checked against measurement.", "The remaining notes are on the crystal's structure and ground state.", "The crystal lies 18 meV per atom above another structure of this formula, a measured one (COD 2004987) in space group C2/m."]}, "run_times": {"this_property": ["Our DFT code, r²SCAN DFPT permittivity and Born charges with their ground state (10 atoms, 98 k-points, 98-point k-mesh for the density and further k-points of its own for the field's response): 13 s on 4 vCPUs (Intel Xeon 6975P-C).", "Our DFT code, RPA@r²SCAN dielectric matrix at one q-point with its ground state (10 atoms, 9 k-points, 865 empty bands, 150 eV screening cutoff): 9 s on 4 vCPUs (AMD EPYC).", "Our DFT code, DD-RSH-CAM single point (10 atoms, 4×4×4 k-mesh): 12 s on 16 vCPUs (AMD EPYC).", "Our DFT code, DD-RSH-CAM's screened stand-in single point with band energies (10 atoms, 4×4×4 k-mesh, bands at 1 k-point): 17 s on 16 vCPUs (AMD EPYC).", "Our DFT code, r²SCAN single point (10 atoms, 98 k-points): 4 s on 4 vCPUs (AMD EPYC).", "Our DFT code, HSE06 single point with band energies (10 atoms, 4×4×4 k-mesh, bands at 1 k-point): 14 s on 16 vCPUs (AMD EPYC).", "Our DFT code, r²SCAN single point with band energies (10 atoms, 6×6×6 k-mesh, bands at 4 k-points): 6 s on 4 vCPUs (AMD EPYC).", "Our DFT code, r²SCAN DFPT Γ-point phonons, permittivity and Born charges with their ground state (10 atoms, 98 k-points, 98-point k-mesh for the density and further k-points of its own for the field's response): 11 s on 16 vCPUs (AMD EPYC).", "pydefect, finite-size charge corrections, 36 runs: 2 to 4 s each on 4 vCPUs, summing to 82 s.", "Its runs, timed or not, include those on the perfect crystal, and the semilocal search for the defect's structures."]}}